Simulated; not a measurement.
{"formula": "Pb3Zn3WO6(PO4)2", "space_group": "P321", "property": "relaxed structure and formation energy", "method": {"name": "r²SCAN", "program": "dft", "known_error": "On oxides and halides in our tests, it missed measured formation enthalpies by 0.07 eV per atom and volumes by 1% on average. Its competing phases and elements may have used any of our builds. Put on one zero, their energies agreed within 0.13 meV per atom in nine of ten, but about one magnetic run in fifty ended in another state."}, "notes": ["A learned potential took the relaxation's first steps, and DFT finished it. No distortion of lower symmetry was looked for, except any that an order of spins or orbitals brings, so the crystal may be unstable against one.", "The values with spin–orbit coupling rest on a further run, with no atom moved. All the others leave it out. In our tests on four compounds of Pb, formation energies lay 0.12 eV per atom below measured enthalpies on average without the coupling, and 0.03 below with it.", "The hull is built from a list of measured and predicted phases of these elements, in the same method. Most of those were relaxed by a learned potential and then loosely by DFT, which in a few left the potential's cell as it was.", "In our tests the cohesive energies of 22 transition metals missed by 0.4 eV per atom on average, and a compound carries its elements' errors in proportion.", "Without spin–orbit coupling, which lowers free atoms of Tl, Pb, Bi and Po, the cohesive energy is too high.", "A label such as O1 counts that element's sites, in the structure's order.", "Our list of phases has no other structure of this formula, so none was compared.", "In a wide-gap oxide of Ti, V, Nb, Ta, Mo or W, the gap in r²SCAN is typically 0 to 15% below the measured edge of absorption, by our tests.", "With spin–orbit coupling a gap in r²SCAN is usually too narrow, so it needn't be nearer the real one than the gap without."], "structure": {"cell": {"a": 8.413, "c": 5.159}, "sites": [["Pb", "3e", 0.4042, 0, 0], ["Zn", "3f", 0.7481, 0, 0.5], ["W", "1a", 0, 0, 0], ["P", "2d", "1/3", "2/3", 0.5523], ["O", "2d", "1/3", "2/3", 0.2574], ["O", "6g", 0.0901, 0.2145, 0.2143], ["O", "6g", 0.1963, 0.7207, 0.6683]], "relaxed_in": "r²SCAN", "before_relaxation": {"source": "a measured one from the Crystallography Open Database", "space_group": "P321", "cell": {"a": 8.415, "c": 5.17}, "sites": [["Pb", "3e", 0.4059, 0, 0], ["Zn", "3f", 0.749, 0, 0.5], ["W", "1a", 0, 0, 0], ["P", "2d", "1/3", "2/3", 0.5426], ["O", "2d", "1/3", "2/3", 0.247], ["O", "6g", 0.0881, 0.213, 0.2136], ["O", "6g", 0.1949, 0.7192, 0.6611]]}}, "values": {"formation_energy_eV_per_atom": -2.015, "energy_above_hull_meV_per_atom": 0, "cohesive_energy_eV_per_atom": 4.94, "band_gap_eV": 3.61, "gap_is_direct": false, "least_direct_gap_eV": 3.64, "density_g_per_cm3": 6.76, "volume_Å3_per_atom": 13.75, "magnetic_order": "none", "formation_energy_with_spin_orbit_eV_per_atom": -1.968, "band_gap_with_spin_orbit_eV": 3.46, "least_direct_gap_with_spin_orbit_eV": 3.5, "dimensions_of_bonding": 3, "is_polar": false, "nearest_neighbours_Å": {"P–O": 1.52, "W–O": 1.92, "Zn–O": 1.92, "Pb–O": 2.36}, "neighbours": {"Pb": "8 O (2 at 2.36 and 6 at 2.72 to 2.89 Å, the nearest two 66° apart)", "Zn": "4 O (2 at 1.92 and 2 at 1.98 Å) [ZnO₄ tetrahedron, angles 103 to 128°]", "W": "6 O at 1.92 Å [WO₆ octahedron, angles 84 to 96°]", "P": "4 O (1 at 1.52 and 3 at 1.55 Å)", "O1": "1 P at 1.52 Å and 3 Pb at 2.88 Å", "O2": "1 W at 1.92 Å, 1 Zn at 1.92 Å (W–O–Zn 121°) and 1 Pb at 2.36 Å", "O3": "1 P at 1.55 Å, 1 Zn at 1.98 Å (P–O–Zn 130°) and 2 Pb at 2.72 and 2.89 Å"}, "shortest_distances_of_other_pairs_Å": {"Zn–W": 3.34, "Pb–W": 3.4, "Zn–Zn": 3.67, "Pb–Zn": 3.88}, "lowest_mixture_of_other_formulas": [{"formula": "Pb3(PO4)2", "space_group": "C2/c", "share_of_atoms": 0.565, "formation_energy_eV_per_atom": -2.068, "structure_is_from": "the Materials Project"}, {"formula": "ZnWO4", "space_group": "P2/c", "share_of_atoms": 0.261, "formation_energy_eV_per_atom": -2.141, "structure_is_from": "the Materials Project"}, {"formula": "ZnO", "space_group": "P6_3mc", "share_of_atoms": 0.174, "formation_energy_eV_per_atom": -1.636, "structure_is_from": "the Materials Project"}], "energy_above_that_mixture_meV_per_atom": -3}, "measured": ["Measured at an unlisted temperature: a = 8.415 Å and c = 5.170 Å (Yu et al., Journal of the American Chemical Society, 2016; COD 4125025). The relaxed volume is 0.3% smaller. In the measured cell, the relaxed fractional coordinates put every atom within 0.06 Å of its measured place.", "Measured: volume 13.79 Å³/atom (293 K, diffraction)."], "notes_on_the_results": {"notes": ["Through its 8 O, Pb shares edges with 4 Pb, 1 W and 2 P, and corners with 6 Zn and 2 P. Through its 4 O, Zn shares corners with 6 Pb, 2 W and 2 P. Through its 6 O, W shares edges with 3 Pb, and corners with 6 Zn. Through its 4 O, P shares edges with 3 Pb, and corners with 3 Pb and 3 Zn.", "The formation energy is relative to fcc Pb, hcp Zn, bcc W, black P (measured enthalpies usually start from red P or else from white P, which lies higher) and O₂ molecules.", "The relaxed crystal is itself among the listed phases, one from the Materials Project, and the Materials Project or the COD lists a sample in its space group.", "No moments survive from a start with parallel spins.", "The band gap is indirect, from a point near k = (0, 0, 0.14) to Γ. At their nearest, the two edges' k-points lie 0.17 Å⁻¹ apart. The least direct gap lies at a point near k = (0, 0, 0.02). Here k is in the reciprocal axes of the conventional cell."]}, "run_times": {"relaxation_and_ground_state": ["The learned potential PET-MAD, first guess at the structure, which DFT may not use (23 atoms): 10 s on 4 vCPUs (Intel Xeon).", "r²SCAN single point, 3 runs (23 atoms): from 17 s (36 k-points) to 37 s (175 k-points) on 4 vCPUs (AMD EPYC), summing to 81 s.", "r²SCAN relaxation (23 atoms, 36 k-points, 6 steps): 13 s on 16 vCPUs (AMD EPYC).", "r²SCAN single point with band energies (23 atoms, 36 k-points, bands at 58 k-points): 17 s on 16 vCPUs (AMD EPYC).", "r²SCAN single point with band energies, 2 runs (23 atoms, 36 k-points): 25 s (bands at 9 k-points) and 27 s (bands at 13 k-points) on 4 vCPUs (AMD EPYC).", "r²SCAN+SOC single point with band energies, 2 runs (23 atoms, 36 k-points): 21 s (with a search for the band edges over many further k-points) and 31 s (bands at 11 k-points) on 16 vCPUs (AMD EPYC).", "Together these used 31 vCPU-minutes."]}}